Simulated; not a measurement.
{"formula": "SnSb4Te7", "space_group": "P-3m1", "property": "phonon spectrum", "method": {"name": "harmonic phonons by finite displacements in r²SCAN+rVV10", "program": "The DFT code for the forces and phonopy 4.13 for the interpolation, with our own scripts for the force constants and sums", "known_error": "In our tests of r²SCAN on insulators without moments, the highest optical frequency at Γ, without any longitudinal shift, was typically 1.3% from the measured one (91 crystals) and the entropy at 298 K 1.2% (62), with nine in ten within about 6 and 4%, but one soft polar mode was 30% too low."}, "notes": ["The force constants are from frozen waves at 4 distinct wavevectors, on a superlattice that is at least 8 Å across.", "The sums over the modes are given whether or not the crystal survives to each temperature, and leave out anharmonicity and thermal expansion.", "An instability between the calculated wavevectors could be missed, as could a weak one to a uniform strain.", "The Debye temperature is that of a Debye spectrum with the same mean frequency, and can lie far from the usual one, which rests on the sound waves.", "The dispersion's lines are in the reciprocal axes of the conventional cell, and run from Γ up to the wave that doubles the primitive cell. A point with * is interpolated, which is least sure for the lowest branches, and can make a real mode imaginary. On a superlattice under 10 Å across, a low mode with * can be off by half or more, as one was in our test of HfVGe. Without the LO–TO splitting, its longitudinal modes may be too low at ζ = 0, and any interpolated point is less sure.", "The values leave out spin–orbit coupling.", "The remaining notes are on the crystal's structure and ground state.", "The ground state's two gaps alone don't show whether spin–orbit coupling has inverted the bands.", "Without spin–orbit coupling, a narrow gap in r²SCAN+rVV10 of a compound of Sb, Te, Hg or Tl can be too wide as well as too narrow.", "With spin–orbit coupling a gap in r²SCAN+rVV10 is usually too narrow, unless the bands are inverted, so it needn't be nearer the real one than the gap without."], "caution": "Some of these results are doubtful; see the notes after them.", "structure": {"cell": {"a": 4.316, "c": 24.254}, "sites": [["Sn", "1a", 0, 0, 0], ["Sb", "2d", "1/3", "2/3", 0.1598], ["Sb", "2d", "1/3", "2/3", 0.4191], ["Te", "1b", 0, 0, 0.5], ["Te", "2c", 0, 0, 0.2286], ["Te", "2d", "1/3", "2/3", 0.6505], ["Te", "2d", "1/3", "2/3", 0.9221]], "relaxed_in": "r²SCAN+rVV10", "starting_structure": "a calculated one from the Alexandria database"}, "values": {"has_imaginary_modes": false, "highest_frequency_cm-1": 170, "optical_frequencies_at_gamma_cm-1": [15, 15, 24, 32, 32, 46, 46, 47, 52, 52, 62, 62, 66, 79, 79, 86, 98, 98, 103, 103, 104, 104, 110, 110, 112, 112, 112, 114, 129, 158, 164, 169, 170], "frequencies_at_zone_boundary_cm-1": {"A": [11, 11, 12, 12, 15, 17, 32, 32, 46, 46, 48, 60, 60, 63, 63, 66, 71, 71, 87, 99, 99, 102, 102, 105, 105, 109, 109, 113, 113, 114, 116, 139, 162, 163, 169, 170], "M": [32, 35, 43, 48, 52, 54, 62, 62, 63, 67, 68, 70, 72, 72, 77, 79, 79, 83, 84, 84, 97, 98, 101, 101, 103, 103, 104, 104, 107, 109, 110, 111, 131, 146, 148, 154], "L": [32, 35, 43, 48, 52, 55, 60, 62, 64, 68, 68, 71, 72, 72, 75, 77, 79, 84, 84, 87, 96, 97, 101, 102, 103, 103, 104, 104, 106, 109, 110, 111, 130, 146, 148, 154]}, "dispersion_cm-1": {"(ζ, 0, 0)": {"ζ = 0": [0, 0, 0, 15, 15, 24, 32, 32, 46, 46, 47, 52, 52, 62, 62, 66, 79, 79, 86, 98, 98, 103, 103, 104, 104, 110, 110, 112, 113, 113, 114, 129, 158, 164, 169, 170], "ζ = 1/4*": [33, 36, 42, 44, 46, 48, 49, 52, 59, 61, 64, 68, 73, 76, 81, 82, 89, 91, 91, 93, 94, 97, 97, 98, 101, 102, 102, 105, 110, 114, 119, 122, 141, 144, 147, 147], "ζ = 1/2": [32, 35, 43, 48, 52, 54, 62, 62, 63, 67, 68, 70, 72, 72, 77, 79, 79, 83, 84, 84, 97, 98, 101, 101, 103, 103, 104, 104, 107, 109, 110, 111, 131, 146, 148, 154]}, "(ζ, ζ, 0)": {"ζ = 0": [0, 0, 0, 15, 15, 24, 32, 32, 46, 46, 47, 52, 52, 62, 62, 66, 79, 79, 86, 98, 98, 103, 103, 104, 104, 110, 110, 112, 113, 113, 114, 129, 158, 164, 169, 170], "ζ = 1/3*": [49, 49, 51, 51, 52, 61, 62, 65, 65, 74, 74, 82, 87, 87, 88, 89, 92, 92, 93, 93, 94, 94, 96, 98, 99, 99, 106, 106, 108, 109, 109, 109, 124, 125, 125, 125], "ζ = 1/2": [32, 35, 43, 48, 52, 54, 62, 62, 63, 67, 68, 70, 72, 72, 77, 79, 79, 83, 84, 84, 97, 98, 101, 101, 103, 103, 104, 104, 107, 109, 110, 111, 131, 146, 148, 154]}, "(0, 0, ζ)": {"ζ = 0": [0, 0, 0, 15, 15, 24, 32, 32, 46, 46, 47, 52, 52, 62, 62, 66, 79, 79, 86, 98, 98, 103, 103, 104, 104, 110, 110, 112, 113, 113, 114, 129, 158, 164, 169, 170], "ζ = 1/4*": [6, 6, 8, 14, 14, 21, 32, 32, 46, 46, 48, 56, 56, 62, 62, 66, 76, 76, 86, 98, 98, 103, 103, 104, 104, 110, 110, 113, 113, 113, 114, 134, 159, 164, 169, 170], "ζ = 1/2": [11, 11, 12, 12, 15, 17, 32, 32, 46, 46, 48, 60, 60, 63, 63, 66, 71, 71, 87, 99, 99, 102, 102, 105, 105, 109, 109, 113, 113, 114, 116, 139, 162, 163, 169, 170]}}, "density_of_states": {"bin_width_cm-1": 10, "percent_of_modes": [0, 0, 1, 4, 8, 7, 12, 6, 10, 18, 14, 6, 3, 4, 4, 1, 1, 0]}, "mean_frequency_cm-1": 87, "mean_frequency_by_element_cm-1": {"Sn": 80, "Sb": 85, "Te": 89}, "debye_temperature_of_the_mean_frequency_K": 167, "widest_gap_cm-1": 0, "zero_point_energy_meV_per_atom": 16.2, "vibrational_free_energy_meV_per_atom": {"50 K": 14, "100 K": 6, "200 K": -27, "298 K": -72, "600 K": -254, "1000 K": -555}, "vibrational_entropy_J_per_K_mol_atoms": {"50 K": 9.7, "100 K": 22.8, "200 K": 38.8, "298 K": 48.6, "600 K": 65.9, "1000 K": 78.6}, "isochoric_heat_capacity_J_per_K_mol_atoms": {"50 K": 15.3, "100 K": 21.7, "200 K": 24.1, "298 K": 24.5, "600 K": 24.8, "1000 K": 24.9}, "isochoric_specific_heat_at_298_K_J_per_g_K": 0.196, "mean_on_site_force_constant_N_per_m": {"Sn": 50, "Sb": 62, "Te": 64}, "rms_displacement_along_one_axis_at_298_K_Å": {"Sn": 0.119, "Sb": 0.126, "Te": 0.106}, "rms_displacement_along_one_axis_at_0_K_Å": {"Sn": 0.045, "Sb": 0.045, "Te": 0.041}, "rms_displacement_by_axis_at_298_K_Å": {"Sn": {"c": 0.133, "perpendicular to c": 0.111}, "Sb": {"c": 0.145, "perpendicular to c": 0.115}, "Te": {"c": 0.116, "perpendicular to c": 0.101}}}, "measured": ["Measured: standard entropy 613 J/(mol K) (powder, 298 K, EMF of concentration cells).", "Measured: standard entropy 613 J/(mol K) (298 K, EMF measurements)."], "ground_state": {"method": "r²SCAN+rVV10", "program": "dft", "energy_above_hull_meV_per_atom": 0, "magnetic_order": "none"}, "notes_on_the_results": {"notes": ["No Born charges could be had, so the LO–TO splitting is left out near Γ, and the top of each band of modes may be too low. So may the highest frequency, and any gap between the bands may be too wide or not be real.", "The zone's boundary is listed only where a wave doubles the cell. The softest mode there has 49% of its kinetic energy on Te, 34% on Sb and 16% on Sn, and moves the atoms mostly perpendicular to c.", "The spectrum has no gap wider than 6 cm⁻¹.", "The displacements are rough, since they rest on long waves that slide layers, chains or molecules past one another.", "The remaining notes are on the crystal's structure and ground state.", "Learned potentials relaxed some other structures of this formula and put them higher, and DFT didn't calculate them, so one may still be lower."]}, "run_times": {"this_property": ["r²SCAN+rVV10 single point, 48 runs: from 10 s (12 atoms, 200 k-points) to 97 s (24 atoms, 100 k-points) on 16 vCPUs (AMD EPYC), summing to 46 min.", "phonopy, phonon spectrum and thermal properties from given force constants (12 atoms): 2 s on 4 vCPUs (AMD EPYC).", "phonopy, phonon density of states from given force constants (12 atoms): 2 s on 4 vCPUs (AMD EPYC).", "phonopy, phonon dispersion from given force constants (12 atoms): 2 s on 4 vCPUs (AMD EPYC).", "Together these used 12 vCPU-hours."]}}